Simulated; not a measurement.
{"formula": "Ac2MnFeO6", "space_group": "Cmmm", "property": "effective masses", "method": {"name": "r²SCAN+U without spin–orbit coupling or phonons, as the bare bands' conductivity masses, averaged over each edge's carriers at 300 K", "program": "The DFT code and BoltzTraP2 26.3.1", "known_error": "We have no test on magnets, whose masses depend strongly on the functional and the U."}, "notes": ["A carrier's mass is the harmonic mean over directions.", "The distance to the next band is the least at one k-point, among the states within 0.1 eV of the edge.", "The moments are held in their order, which a real crystal may have lost at 300 K. Another order, even of nearly the same energy, can halve or double a heavy mass.", "These masses can depend strongly on the U, and with the same U two codes differed by a quarter in one of our tests. Real carriers in such a crystal may hop as small polarons, which are left out.", "The remaining notes are on the crystal's structure and ground state.", "In our tests on oxides, the gap in r²SCAN with a U missed measured ones by 0.5 eV on average, and was about as often too wide as too narrow.", "r²SCAN+U can choose the wrong magnetic order, or give one to a crystal that really has none.", "With a U, an order of the d orbitals can distort a crystal far more than it really does."], "caution": "Some of these results are doubtful; see the notes after them.", "values": {"electron_mass_mₑ": 1.2, "electron_masses_by_direction_mₑ": {"along c": 0.64, "along a": 1.9, "along b": 2.3}, "electron_density_of_states_mass_mₑ": 2.1, "effective_density_of_conduction_states_at_300_K_per_cm3": 7.5e+19, "distance_to_the_next_conduction_band_of_its_spin_eV": 0.53, "hole_mass_mₑ": 0.77, "hole_masses_by_direction_mₑ": {"along b": 0.36, "along c": 0.93, "along a": 25}, "hole_density_of_states_mass_mₑ": 2.4, "effective_density_of_valence_states_at_300_K_per_cm3": 9.3e+19, "distance_to_the_next_valence_band_of_its_spin_eV": 0.94}, "structure": {"cell": {"a": 7.813, "b": 8.141, "c": 3.959}, "sites": [["Mn", "2a", 0, 0, 0], ["Fe", "2b", 0.5, 0, 0], ["Ac", "4f", 0.25, 0.25, 0.5], ["O", "2c", 0.5, 0, 0.5], ["O", "2d", 0, 0, 0.5], ["O", "4g", 0.243, 0, 0], ["O", "4i", 0, 0.2572, 0]], "relaxed_in": "r²SCAN+U (U = 1.7 eV on Mn and 2.5 eV on Fe)", "starting_structure": "a calculated one from the Alexandria database"}, "ground_state": {"method": "r²SCAN+U", "program": "dft", "energy_above_hull_meV_per_atom": 33, "magnetic_order": "antiferromagnetic"}, "notes_on_the_results": {"notes": ["The gap of these bands, 1.02 eV, is well under HSE06's, 2.45, but HSE06 can overstate the gaps of such compounds, so either may be the nearer.", "The magnetic cell is twice as large as the crystal's primitive cell. That folds the bands, so the next band can be the same one, brought from another wavevector.", "The remaining notes are on the crystal's structure and ground state.", "The crystal's relaxation began in space group P4/mmm with 10 atoms in the primitive cell, and didn't keep that symmetry.", "Against the structure on which the magnetic orders were first compared, the lowest one's relaxation strains the crystal by up to 3.6% and shifts atoms by up to 0.10 Å."]}, "run_times": {"this_property": ["r²SCAN+U single point with band energies, 7 runs (20 atoms, 192 k-points, spin-polarised): from 34 s (bands at 1 k-point) to 2.4 min (bands at 320 k-points) on 16 vCPUs, summing to 11 min.", "BoltzTraP2, band interpolation and Boltzmann transport (20 atoms, 4 bands, 762 irreducible k-points): 18 s on 4 vCPUs (AMD EPYC).", "Together these used 2.9 vCPU-hours."]}}